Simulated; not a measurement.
{"formula": "Tl2TmYS4", "space_group": "P2/m", "property": "relaxed structure and formation energy", "method": {"name": "r²SCAN+rVV10", "program": "our DFT code"}, "notes": ["A learned potential took the relaxation's first steps, and DFT finished it. No distortion of lower symmetry was looked for, except any that an order of spins or orbitals brings, so the crystal may be unstable against one.", "The values with spin–orbit coupling rest on a further run, with no atom moved. All the others leave it out. In our tests on six compounds, our DFT code and VASP differed by 0.01 eV per atom on average in the coupling's effect on the formation energy.", "The hull is built from a list of measured and predicted phases of these elements, in the same method. Most of those were relaxed by a learned potential and then loosely by DFT, which in a few left the potential's cell as it was.", "A label such as Tl1 counts that element's sites, in the structure's order.", "Our list of phases has no other structure of this formula, so none was compared.", "Tm is calculated as trivalent, with its 4f electrons held in the core, so their moment and levels are left out. Its PAW file is pslibrary's, regenerated with an added f projector that was set by agreement with VASP.", "Holding 4f in the core leaves false steps in formation energy from one lanthanide to the next. The energy above the hull mostly cancels these steps. A frozen 4f shell overstates the lanthanides' contraction. In our r²SCAN tests against measured cells, insulators' volumes were typically 2% too large with Pr or Nd and 1 to 2% too small with Dy to Tm, against 0.5% too large with Y, La or Lu. Tm's empty 4f level may really lie below the conduction band, and narrow the gap.", "The gap in r²SCAN+rVV10 is typically 20 to 30% too narrow, by our tests.", "With spin–orbit coupling a gap in r²SCAN+rVV10 is usually too narrow, so it needn't be nearer the real one than the gap without.", "Its values with spin–orbit coupling are our DFT code's without it, plus the changes that VASP finds in r²SCAN, since our DFT code can't add it with our PAW files that hold 4f electrons in the core."], "structure": {"cell": {"a": 6.86, "b": 3.959, "c": 7.803, "beta": 107.03}, "sites": [["Tl", "1a", 0, 0, 0], ["Tl", "1e", 0.5, 0.5, 0], ["Tm", "1f", 0, 0.5, 0.5], ["Y", "1g", 0.5, 0, 0.5], ["S", "2m", 0.2289, 0, 0.6977], ["S", "2n", 0.2632, 0.5, 0.3007]], "relaxed_in": "r²SCAN+rVV10", "before_relaxation": {"source": "a calculated one from the Alexandria database", "space_group": "P2/m", "cell": {"a": 6.939, "b": 4.006, "c": 7.871, "beta": 107.08}, "sites": [["Tl", "1a", 0, 0, 0], ["Tl", "1e", 0.5, 0.5, 0], ["Tm", "1f", 0, 0.5, 0.5], ["Y", "1g", 0.5, 0, 0.5], ["S", "2m", 0.2285, 0, 0.6959], ["S", "2n", 0.2641, 0.5, 0.3026]]}}, "values": {"formation_energy_eV_per_atom": -1.738, "energy_above_hull_meV_per_atom": 1, "band_gap_eV": 1.57, "gap_is_direct": false, "least_direct_gap_eV": 1.96, "density_g_per_cm3": 6.51, "volume_Å3_per_atom": 25.33, "magnetic_order_without_4f_moments": "none", "formation_energy_with_spin_orbit_eV_per_atom": -1.705, "band_gap_with_spin_orbit_eV": 1.45, "least_direct_gap_with_spin_orbit_eV": 1.89, "dimensions_of_bonding": 3, "is_polar": false, "nearest_neighbours_Å": {"Tm–S": 2.71, "Y–S": 2.74, "Tl–S": 3.19}, "neighbours": {"Tl1": "6 S at 3.19 Å [TlS₆ octahedron, angles 76 to 104°]", "Tl2": "6 S at 3.22 Å [TlS₆ octahedron, angles 76 to 104°]", "Tm": "6 S at 2.71 Å [TmS₆ octahedron, angles 86 to 94°]", "Y": "6 S at 2.74 Å [YS₆ octahedron, angles 86 to 94°]", "S1": "2 Tm at 2.71 Å, 1 Y at 2.74 Å and 3 Tl (1 at 3.19 and 2 at 3.22 Å)", "S2": "1 Tm at 2.71 Å, 2 Y at 2.74 Å and 3 Tl (2 at 3.19 and 1 at 3.22 Å)"}, "shortest_distances_of_other_pairs_Å": {"Tl–Tl": 3.96, "Tm–Tm": 3.96, "Y–Y": 3.96, "Tm–Y": 3.96}, "lowest_mixture_of_other_formulas": [{"formula": "TlTmS2", "space_group": "R-3m", "share_of_atoms": 0.5, "formation_energy_eV_per_atom": -1.743, "structure_is_from": "the Materials Project"}, {"formula": "TlYS2", "space_group": "R-3m", "share_of_atoms": 0.5, "formation_energy_eV_per_atom": -1.736, "structure_is_from": "the Materials Project"}], "energy_above_that_mixture_meV_per_atom": 1}, "notes_on_the_results": {"notes": ["Through its 6 S, Tl1 shares edges with 6 Tl, 4 Tm and 2 Y, and corners with 6 Y. Through its 6 S, Tl2 shares edges with 6 Tl, 2 Tm and 4 Y, and corners with 6 Tm. Through its 6 S, Tm shares edges with 6 Tl, 2 Tm and 4 Y, and corners with 6 Tl. Through its 6 S, Y shares edges with 6 Tl, 4 Tm and 2 Y, and corners with 6 Tl.", "The formation energy is relative to hcp Tl, hcp Tm (taken without spin, though weak 5d moments would lower that metal by about 25 meV per atom in r²SCAN with 4f frozen), hcp Y (ferromagnetic in r²SCAN+rVV10, unlike the real metal; the moments lower that metal by about 40 meV per Y atom) and orthorhombic S₈.", "No moments survive from a start with parallel spins.", "The band gap is indirect, from the zone-boundary point k = (0, 0, 0.5) to the zone-boundary point k = (0.5, 0.5, −0.5). The least direct gap lies at the zone-boundary point k = (0, 0, 0.5). Here k is in the reciprocal axes of the conventional cell.", "In VASP's r²SCAN, the gap with spin–orbit coupling is 1.50 eV, against 1.63 eV without it. Its band edges weren't searched for again with spin–orbit coupling, so its gap with that may be too wide."], "on_the_method": {"known_error": "On compounds with a large volume per atom in our tests, it missed measured formation enthalpies by 0.06 eV per atom and volumes by 1.7% on average. Its competing phases and elements may have used any of our builds. Put on one zero, their energies agreed within 0.13 meV per atom in nine of ten, but about one magnetic run in fifty ended in another state."}}, "run_times": {"relaxation_and_ground_state": ["The learned potential PET-OMat, first guess at the structure, which DFT may not use (8 atoms): 9 s on 4 vCPUs (Intel Xeon).", "Our DFT code, r²SCAN+rVV10 single point (8 atoms, 50 k-points, spin-polarised): 13 s on 4 vCPUs (Intel Xeon).", "Our DFT code, r²SCAN+rVV10 relaxation (8 atoms, 50 k-points, 5 steps): 19 s on 4 vCPUs (Intel Xeon).", "Our DFT code, r²SCAN+rVV10 relaxation (8 atoms, 200 k-points, 5 steps): 17 s on 16 vCPUs (Intel Xeon).", "Our DFT code, r²SCAN+rVV10 single point with band energies (8 atoms, 50 k-points, bands at 116 k-points): 11 s on 16 vCPUs (Intel Xeon).", "Our DFT code, r²SCAN+rVV10 single point with band energies (8 atoms, 50 k-points, bands at 21 k-points): 12 s on 4 vCPUs (Intel Xeon)."]}}